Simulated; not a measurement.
{"formula": "K2Cd(SeO3)2", "space_group": "R-3m", "property": "orbital make-up of the electronic states", "method": {"name": "r²SCAN, with Löwdin's projections of the states", "program": "our DFT code", "known_error": "In our tests on 61 crystals, our DFT code and VASP agreed within 0.05 eV on a centre and 1 point on a share nine times in ten, but another choice of orbitals often changes a share by 10 to 60% of itself, and typically moves a centre by 0.1 eV, or by 0.3 for an early metal's d and 0.7 for a metal's p."}, "notes": ["Our DFT code projects the states on free atoms' orbitals, made orthogonal by Löwdin's method, and our own script averages over energy, so counts and shares are approximate.", "A shell's centre is the mean energy of the middle 80% of its filled states, over all its element's atoms, and its marks are the means around their 10% and 90% points. Its count includes its share of the bonds, so a formally empty shell has one too.", "What a shell has below the lowest energy that is counted, as in the 2s bands of N, O and F, is left out, so its count can be short.", "In our tests against measurement (in arXiv:1505.05245 and arXiv:2007.11150), r²SCAN put the d states of Zn and Cd 1.6 to 3.2 eV too high.", "Energies are from the valence-band top, and states are counted down to −12 eV, or −17 for K 3p and Cd 4d. A shell may have gaps between its marks, so its centre is a mean and needn't be a level. Weight in a distant band can pull a mark far out, and the centre too.", "The shares of the highest filled and the lowest empty state are means over any states that are degenerate with them. Those within 0.3 eV can differ, since a flatter band nearby can outweigh that state.", "These states are calculated without spin–orbit coupling, which would split Se 4p.", "The remaining notes are on the crystal's structure and ground state.", "The gap in r²SCAN is typically 20 to 30% too narrow, by our tests."], "caution": "Some of these results are doubtful; see the notes after them.", "structure": {"cell": {"a": 5.699, "c": 18.914}, "sites": [["K", "6c", 0, 0, 0.196], ["Cd", "3a", 0, 0, 0], ["Se", "6c", 0, 0, 0.3762], ["O", "18h", 0.1561, 0.8439, 0.5861]], "relaxed_in": "r²SCAN", "starting_structure": "a measured one from the Crystallography Open Database"}, "values": {"filled_shells": {"K 3p": {"electrons_per_atom": 6.0, "centre_eV": -11.74, "lower_mark_eV": -11.9, "upper_mark_eV": -11.5}, "Cd 4d": {"electrons_per_atom": 9.9, "centre_eV": -6.2, "lower_mark_eV": -6.6, "upper_mark_eV": -4.3}, "Se 4p": {"electrons_per_atom": 2.2, "centre_eV": -4.54, "lower_mark_eV": -6.6, "upper_mark_eV": -1.0}, "O 2p": {"electrons_per_atom": 5.0, "centre_eV": -2.28, "lower_mark_eV": -5.8, "upper_mark_eV": -0.4}}, "shares_within_0.3_eV_of_the_valence_band_top_percent": {"O 2p": 75, "Se 4p": 11, "Cd 4d": 2, "the rest": 13}, "shares_within_0.3_eV_of_the_conduction_band_bottom_percent": {"Se 4p": 34, "O 2p": 24, "the rest": 42}, "shares_of_the_highest_filled_state_percent": {"O 2p": 76, "Se 4p": 10, "Cd 4d": 2, "the rest": 12}, "shares_of_the_lowest_empty_state_percent": {"Se 4p": 20, "O 2p": 1, "the rest": 79}}, "ground_state": {"method": "r²SCAN", "program": "our DFT code", "energy_above_hull_meV_per_atom": 0, "magnetic_order": "none"}, "notes_on_the_results": {"notes": ["The highest energy at which K 3p holds most of the states is −11.48 eV, and the next band begins 0.95 eV above that.", "The rest of the states lies in shells that aren't named, such as most elements' outer s, or in no orbital, as between the atoms. At the conduction-band bottom it is so large that the named shells are a poor description. Most metals' empty p shells aren't projected on, so their neighbours' counts and shares take in part of that weight."]}, "run_times": {"this_property": ["Our DFT code, r²SCAN single point with density of states (11 atoms, 6×6×6 k-mesh, 12×12×12 k-mesh for the density of states): 13 s on 16 vCPUs (AMD EPYC)."]}}